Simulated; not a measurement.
{"formula": "BaPtSb", "space_group": "I4_1md", "property": "Mössbauer parameters", "of": {"nucleus": "121Sb"}, "method": {"name": "r²SCAN+rVV10", "program": "dft", "known_error": "In our tests its isomer shifts missed 16 measured ones by 0.5 mm/s on average, and its quadrupole couplings missed 83 measured ones of various elements, three of them Sb's, by 10% in the median."}, "notes": ["The parameters are for atoms at rest. Velocities are for the γ ray of 37.13 keV. The coupling is eQVzz, for the ground level's tabulated quadrupole moment Q of −543 mb (Stone, IAEA, INDC(NDS)-0833, 2021).", "The isomer shift is against InSb, from the density at the nucleus by a straight line that is fitted to the measured shifts of 16 sites. In our tests that line put InSb itself at +0.47 mm/s, and not at zero. How well it ranks similar crystals hasn't been tested.", "Spin–orbit coupling is left out, which can move the gradients at and beside Pt and Sb. In our tests it moved some heavy elements' by next to nothing, and Bi's in Bi₂Se₃ by over half."], "values": {"sites": {"Sb": {"isomer_shift_mm_per_s": 1.2, "quadrupole_coupling_mm_per_s": 4.64, "Vzz_1e21_V_per_m2": -10.6, "asymmetry": 0.28, "Vzz_axis": "at right angles to c"}}}, "structure": {"cell": {"a": 4.659, "c": 15.854}, "sites": [["Ba", "4a", 0, 0, 0], ["Pt", "4a", 0, 0, 0.414], ["Sb", "4a", 0, 0, 0.5814]], "relaxed_in": "r²SCAN+rVV10", "starting_structure": "a calculated one from the Alexandria database"}, "ground_state": {"method": "r²SCAN+rVV10", "program": "dft", "energy_above_hull_meV_per_atom": 0, "magnetic_order": "none"}, "notes_on_the_results": {"notes": ["By Löwdin's projections, Sb's valence shell holds 1.52 s and 3.58 p electrons, of which the p orbital along the axis of Vzz holds 1.28 electrons, and the two across it 1.15 each on average. These counts move charge from anions to cations, so they compare only between sites with like neighbours, and to about 0.03 electron. In our tests an imbalance of under 0.2 electron followed the gradient poorly. In a few test crystals an s electron was worth about −19 mm/s of shift, and a p electron +1."]}, "run_times": {"this_property": ["r²SCAN+rVV10 single point with electric field gradients (6 atoms, 2,352 k-points): 19 s on 16 vCPUs (AMD EPYC).", "r²SCAN+rVV10 single point with electric field gradients (6 atoms, 1,125 k-points): 34 s on 4 vCPUs (AMD EPYC).", "r²SCAN+rVV10 single point (6 atoms, 512 k-points): 32 s on 4 vCPUs (AMD EPYC).", "Together these used 9.5 vCPU-minutes."]}}